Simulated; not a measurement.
{"formula": "Rb3CaMn2F9", "space_group": "P-3m1", "property": "magnetocrystalline anisotropy and orbital moments", "method": {"name": "r²SCAN with spin–orbit coupling, in the projected form, by second variation", "program": "dft", "known_error": "On insulators with first-row d³ or high-spin d⁵ ions in our tests, it missed the measured anisotropy by up to 0.35 meV per magnetic atom. On eight of those in the DFT code, second variation missed by up to 0.13 meV, which was half of that crystal's measured value, and gave the wrong sign for one with a tiny anisotropy. r²SCAN has no unique form for spins that can tilt. On 60 random magnets with small cells, in the DFT code but with older PAW data and coarser k-meshes, the spin–orbit part in its multicollinear form, which we trust less, differed from the projected form's by a median of 21%, and had the other sign for 6. In the projected form, second variation came within 10% of self-consistent runs for 56 of the 58 of those that had both."}, "notes": ["In the calculated order, spins are opposed in all of the Mn–Mn pairs at 4.26 Å and in none at 6.09 Å. The real crystal's pattern can be another.", "The anisotropy is for 0 K, and includes the dipolar energy. We haven't tested the orbital moments against measurements.", "An element's sites are numbered as they come in the structure.", "The remaining notes are on the crystal's structure and ground state.", "In our tests on five chlorides and bromides, the gap in r²SCAN with a U was up to 1.5 eV too narrow. We have tested no fluoride, whose gap may be several eV too narrow.", "r²SCAN+U can choose the wrong magnetic order, or give one to a crystal that really has none."], "caution": "Some of these results are doubtful; see the notes after them.", "structure": {"cell": {"a": 6.091, "c": 7.469}, "sites": [["Rb", "1a", 0, 0, 0], ["Rb", "2d", "1/3", "2/3", 0.3289], ["Ca", "1b", 0, 0, 0.5], ["Mn", "2d", "1/3", "2/3", 0.8385], ["F", "3e", 0.5, 0, 0], ["F", "6i", 0.1712, 0.8288, 0.6736]], "relaxed_in": "r²SCAN+U (U = 1.7 eV on Mn)", "starting_structure": "a calculated one from the Alexandria database"}, "values": {"anisotropy_constant_MJ_per_m3": -0.025, "anisotropy_energy_meV_per_magnetic_atom": -0.019, "easy_plane_at_right_angles_to": "c", "direction_is_clear_of_the_known_error": false, "orbital_moments_μB": {"spins along c": {"Mn": 0.002}, "spins along a": {"Mn": 0.002}}}, "ground_state": {"method": "r²SCAN+U", "program": "dft", "energy_above_hull_meV_per_atom": 1, "magnetic_order": "antiferromagnetic"}, "notes_on_the_results": {"notes": ["Spin–orbit coupling is added to the collinear state by second variation. In r²SCAN the spin moments within atomic spheres are Mn ±4.23, F2 ±0.03 μB. This calculation leaves out the U, so its moments and gap differ from the ground state's. Without spin–orbit coupling, and on a rough k-mesh, the gap is about 3.8 eV.", "The spins come out lying in the plane at right angles to c. Along c they cost 0.0185 meV per magnetic atom more, so K = −0.0247 MJ/m³. K is less than semilocal functionals usually miss by in an insulator, so which direction is easier isn't settled.", "In meV per magnetic atom, the energy along a less that along c is made of −0.0003 from spin–orbit coupling in second variation and −0.0182 from the dipolar fields between the atoms (without a sample's shape). Half the change in each element's spin–orbit energy is Rb −0.0001, Ca +0.0000, Mn −0.0004, F +0.0002. That splits what two elements cause together equally between them, and would add up to the first part if second order were exact.", "Orbital moments are means over a site's atoms, projected on orthogonalised (Löwdin) atomic orbitals, in second variation, and positive where parallel to the atom's spin.", "The dipolar part is summed over the spin density of the run without spin–orbit coupling. It leaves out each atom's field on itself, taking an atom to be all the points that lie nearest to it. With touching spheres as the atoms, it would be −0.0179 meV per magnetic atom, in place of −0.0182.", "In its projected form, r²SCAN sees the spin density only along the direction that is being tested, so a tilt of the spins away from that direction has no exchange field.", "The finest k-mesh has 288 points, with a smearing of 0.05 eV. The directions are compared by their free energies at that smearing. The PAW data and the cutoff, of 627 eV, are the defaults of the DFT code."]}, "run_times": {"this_property": ["r²SCAN single point (15 atoms, 36 k-points, spin-polarised): 26 s on 4 vCPUs (Intel Xeon).", "NumPy and SciPy, dipolar sum over the spin density: 21 s on 4 vCPUs (Intel Xeon).", "r²SCAN single point with force-theorem magnetic anisotropy, continued from the converged state, 2 runs (15 atoms, 36 k-points, spin-polarised): 81 s and 3.1 min (288-point k-mesh for the non-self-consistent bands) on 4 vCPUs (Intel Xeon).", "Together these used 21 vCPU-minutes."]}}